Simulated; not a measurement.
{"formula": "BeAl2SiN4", "space_group": "I-42m", "property": "point defect", "of": {"defect": "Be vacancy"}, "method": {"name": "HSE06 supercell at one k-point, with the atoms held where r²SCAN left them after a search in PBEsol, and corrected for its size", "program": "VASP 6.6.1, with our DFT code for the band gap and the permittivities, and pydefect 0.10.1 for the correction", "known_error": "This sort of defect wasn't checked systematically, but donors' levels deeper than 0.1 eV were 0.3 eV from measured ones on average, and anion vacancies' 0.5 eV; it binds localised holes less deeply than our study in r²SCAN, by up to 2 eV in the widest gaps."}, "notes": ["Charges from +4 to −2 were calculated, in a supercell of 96 atoms whose images lie 9.9 Å apart. There, at one mean-value k-point, away from Γ, VASP relaxed 34 defect structures with PBEsol, and then, with r²SCAN, the best at each charge that the defect held. A relaxation stops, often at its first step in the second functional, once it is predicted to gain under 4 meV more in the first or 8 meV in the second, and that gain is counted. One that runs out of steps may have up to 50 meV left. The size correction (after Kumagai and Oba) uses a static permittivity of 8.1 to 8.8 by axis.", "At a charge of 0 or above, the vacancy's holes can bond the anions around it in many ways. So further starting structures brought those anions together, or moved one towards the empty site. The most promising new structures, if any, were also relaxed in r²SCAN, and count where it finds them clearly lower. A still lower one isn't ruled out.", "The remaining notes are on the crystal's structure and ground state.", "The gap in r²SCAN is typically 20 to 30% too narrow, by our tests."], "caution": "Some of these results are doubtful; see the notes after them.", "values": {"host_band_gap_eV": 4.69, "stable_charges": null, "transition_levels": [{"charges": "+4/-1", "above_valence_band_eV": null, "below_conduction_band_eV": null}, {"charges": "-1/-2", "above_valence_band_eV": 2.16, "below_conduction_band_eV": 2.53}]}, "structure": {"cell": {"a": 4.22, "c": 8.446}, "sites": [["Be", "2a", 0, 0, 0], ["Al", "4d", 0, 0.5, 0.25], ["Si", "2b", 0, 0, 0.5], ["N", "8i", 0.2435, 0.2435, 0.3831]], "relaxed_in": "r²SCAN", "starting_structure": "a calculated one from the Alexandria database"}, "ground_state": {"method": "r²SCAN", "program": "our DFT code", "energy_above_hull_meV_per_atom": 50, "magnetic_order": "none"}, "notes_on_the_results": {"notes": ["VASP then ran HSE06 on five of the defect's structures and on the perfect cell, with the atoms held. Those are the states that were stable in r²SCAN or might become so, and the hybrid hasn't tested any other charge. The valence-band top is the perfect cell's highest level, moved by r²SCAN's step from its k-point to the true top, and the gap of 4.7 eV is HSE06's by our DFT code.", "As the Fermi level rises through the gap, the defect's charge seems to go from +4 to −1, then −2. (+4/−1) isn't settled: at a charge of +3, no state was found that holds its electron, but with a calculated band mass of 0.38 free-electron masses that would be bound too tightly for a hydrogen-like model. Whatever that state's energy, the charges +4 and +2 cross 0.86 eV above the valence-band top and 3.83 eV below the conduction-band bottom. The charge of +4 may not be stable at all, since the state at a charge of 0 may lie lower. The charge of −1 may not be stable at all, since the state at a charge of +1 may lie lower. (−1/−2) lies 2.16 eV above the valence-band top and 2.53 eV below the conduction-band bottom.", "Counting from the valence-band top, the study from r²SCAN's energies, in the same gap, has (+4/−1) unsettled at 0.62 eV; (−1/−2) at 2.56 eV. That study's energy at a charge of −1 isn't plain r²SCAN's, whose self-interaction tends to spread a carrier. The trapped hole's energy is taken from its orbital, as calculated in the same structure without that carrier. Not all of that study's levels are settled.", "At a charge of −2, its 4 nearest N (at first 1.82 Å away) move about 0.25 Å outwards. At a charge of −1, with one unpaired electron and 71% of the atoms' spin on one N, its 4 nearest N (at first 1.82 Å away) move about 0.25 Å outwards. At a charge of +4, one N atom nearby moves 2.0 Å, into the empty site, and then has 3 N at 1.54 to 1.60 Å.", "With self-interaction taken out, the study in r²SCAN traps a hole 2.56 eV from the valence-band top, at a charge of −1. Methods can differ by half an eV or more on such a carrier, even on one structure.", "These further numbers aren't settled. By HSE06's own states, at +4, +2, −1 and −2, (+4/−1) lies 0.66 eV above the valence-band top.", "At a charge of +4 it has in effect become N on Be's site beside a vacancy of N. No barrier to that change was calculated, so a plain vacancy may persist, with other levels. Only the nearest neighbours are listed, so longer bonds may be left out.", "The study in r²SCAN has these doubts, which the hybrid hasn't tested. With the Fermi level at the valence-band top, Al on Be's site and a distant vacancy of Al together cost 3.5 eV less, so there this vacancy may turn into such a pair.", "HSE06 often makes so wide a gap too narrow, by a few tenths of an eV or, in the widest, by over 2 eV, so levels may lie further from one edge or both than is given, and one just inside the true gap may be missed."]}, "run_times": {"this_property": ["Our DFT code, r²SCAN single point (8 atoms, 128 k-points): 5 s on 4 vCPUs (Intel Xeon 6975P-C).", "Our DFT code, HSE06 single point with band energies (8 atoms, 75 k-points, bands at 1 k-point): 6 s on 16 vCPUs (Intel Xeon Platinum 8488C).", "Our DFT code, r²SCAN single point with band energies (8 atoms, 245 k-points, bands at 4 k-points): 7 s on 4 vCPUs (Intel Xeon Platinum 8259CL).", "Our DFT code, r²SCAN DFPT Γ-point phonons, permittivity and Born charges with their ground state (8 atoms, 128 k-points, further k-points of its own for the field's response): 20 s on 4 vCPUs (Intel Xeon Platinum 8124M).", "pydefect, finite-size charge corrections, 45 runs: 2 to 4 s each on 4 vCPUs, summing to 1.7 min.", "Its runs, timed or not, include those on the perfect crystal, and the semilocal search for the defect's structures."]}}